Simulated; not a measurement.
{"formula": "Ag4P2S7", "space_group": "C2/c", "property": "orbital make-up of the electronic states", "method": {"name": "r²SCAN, with Löwdin's projections of the states", "program": "our DFT code", "known_error": "In our tests on 61 crystals, our DFT code and VASP agreed within 0.05 eV on a centre and 1 point on a share nine times in ten, but another choice of orbitals often changes a share by 10 to 60% of itself, and typically moves a centre by 0.1 eV, or by 0.3 for an early metal's d and 0.7 for a metal's p."}, "notes": ["Our DFT code projects the states on free atoms' orbitals, made orthogonal by Löwdin's method, and our own script averages over energy, so counts and shares are approximate.", "A shell's centre is the mean energy of the middle 80% of its filled states, over all its element's atoms, and its marks are the means around their 10% and 90% points. Its count includes its share of the bonds, so a formally empty shell has one too.", "Energies are from the valence-band top, and states are counted down to −12 eV, or −17 for P 3p and S 3p. A shell may have gaps between its marks, so its centre is a mean and needn't be a level. Weight in a distant band can pull a mark far out, and the centre too.", "The shares of the highest filled and the lowest empty state are means over any states that are degenerate with them. Those within 0.3 eV can differ, since a flatter band nearby can outweigh that state.", "The remaining notes are on the crystal's structure and ground state.", "r²SCAN puts Cu's and Ag's filled d levels too high, so such a compound's gap is typically 0.6 to 1.1 eV too narrow, and can close."], "caution": "Some of these results are doubtful; see the notes after them.", "values": {"filled_shells": {"Ag 4d": {"electrons_per_atom": 9.9, "centre_eV": -2.98, "lower_mark_eV": -4.2, "upper_mark_eV": -1.4}, "P 3p": {"electrons_per_atom": 2.8, "centre_eV": null, "lower_mark_eV": null, "upper_mark_eV": -3.3}, "S 3p": {"electrons_per_atom": 4.6, "centre_eV": -3.17, "lower_mark_eV": -6.7, "upper_mark_eV": -0.7}}, "shares_within_0.3_eV_of_the_valence_band_top_percent": {"S 3p": 71, "Ag 4d": 25, "the rest": 3}, "shares_within_0.3_eV_of_the_conduction_band_bottom_percent": {"S 3p": 42, "P 3p": 11, "Ag 4d": 2, "the rest": 46}, "shares_of_the_highest_filled_state_percent": {"S 3p": 74, "Ag 4d": 24, "the rest": 2}, "shares_of_the_lowest_empty_state_percent": {"S 3p": 46, "P 3p": 9, "Ag 4d": 1, "the rest": 44}}, "structure": {"cell": {"a": 10.881, "b": 6.547, "c": 16.333, "beta": 106.73}, "sites": [["Ag", "8f", 0.0394, 0.2153, 0.0538], ["Ag", "8f", 0.2421, 0.2084, 0.662], ["P", "8f", 0.1088, 0.1779, 0.8567], ["S", "4e", 0, -0.0024, 0.25], ["S", "8f", 0.0047, 0.3654, 0.5993], ["S", "8f", 0.1731, 0.064, 0.4359], ["S", "8f", 0.2439, 0.1786, 0.1766]], "relaxed_in": "r²SCAN", "starting_structure": "a measured one from the Crystallography Open Database"}, "ground_state": {"method": "r²SCAN", "program": "our DFT code", "energy_above_hull_meV_per_atom": 0, "magnetic_order": "none"}, "notes_on_the_results": {"notes": ["Part of P 3p lies far down, among the s bands, which pull its lower mark down to −13.6 eV, and can pull its centre too, which comes out at −8.07 eV, so neither is given as a value.", "The rest of the states lies in shells that aren't named, such as most elements' outer s, or in no orbital, as between the atoms. At the conduction-band bottom it is so large that the named shells are a poor description. Most metals' empty p shells aren't projected on, so their neighbours' counts and shares take in part of that weight."]}, "run_times": {"this_property": ["Our DFT code, r²SCAN single point with density of states (26 atoms, 5×5×5 k-mesh, 10×10×10 k-mesh for the density of states): 2.2 min on 16 vCPUs (AMD EPYC)."]}}